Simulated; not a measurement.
{"formula": "RbNiAsBr6", "space_group": "P312", "property": "effective masses", "method": {"name": "r²SCAN+U+rVV10 without spin–orbit coupling or phonons, as the bare bands' conductivity masses, averaged over each edge's carriers at 300 K", "program": "The DFT code and BoltzTraP2 26.3.1"}, "notes": ["A carrier's mass is the harmonic mean over directions.", "The distance to the next band is the least at one k-point, among the states within 0.1 eV of the edge.", "A density-of-states mass is that of one band with both spins which would hold as many carriers.", "The moments are held in their order, which a real crystal may have lost at 300 K. Another order, even of nearly the same energy, can halve or double a heavy mass.", "These masses can depend strongly on the U, and with the same U two codes differed by a quarter in one of our tests. Real carriers in such a crystal may hop as small polarons, which are left out.", "Coordinates of k are in the reciprocal axes of the conventional cell.", "The remaining notes are on the crystal's structure and ground state.", "In our tests on five chlorides and bromides, the gap in r²SCAN with a U was up to 1.5 eV too narrow.", "r²SCAN+U+rVV10 can choose the wrong magnetic order, or give one to a crystal that really has none."], "caution": "Some of these results are doubtful; see the notes after them.", "values": {"electron_mass_mₑ": 17, "electron_masses_by_direction_mₑ": {"in the ab plane": 18, "along c": 15}, "electron_density_of_states_mass_mₑ": 13, "effective_density_of_conduction_states_at_300_K_per_cm3": 1.1e+21, "conduction_bottom_at": "near k = (0.47, −0.23, 0.37)", "distance_to_the_next_conduction_band_of_its_spin_eV": 0.0, "distance_to_the_conduction_bottom_of_the_other_spin_eV": 0.69, "hole_mass_mₑ": 7.3, "hole_masses_by_direction_mₑ": {"in the ab plane": 5.5, "along c": 21}, "hole_density_of_states_mass_mₑ": 10, "effective_density_of_valence_states_at_300_K_per_cm3": 8.2e+20, "valence_top_at": "near k = (0.25, 0, 0.5)", "distance_to_the_next_valence_band_of_its_spin_eV": 0.25, "distance_to_the_valence_top_of_the_other_spin_eV": 0.05}, "structure": {"cell": {"a": 6.694, "c": 7.637}, "sites": [["Rb", "1a", 0, 0, 0], ["Ni", "1d", "1/3", "2/3", 0.5], ["As", "1f", "2/3", "1/3", 0.5], ["Br", "6l", 0.0106, 0.3696, 0.6956]], "relaxed_in": "r²SCAN+U+rVV10 (U = 2.4 eV on Ni)", "starting_structure": "a calculated one from the Alexandria database"}, "ground_state": {"method": "r²SCAN+U+rVV10", "program": "dft", "energy_above_hull_meV_per_atom": 72, "magnetic_order": "ferromagnetic", "kind_of_order_is_decided_in_this_method": false}, "notes_on_the_results": {"notes": ["The conduction band comes within 0.02 eV of its bottom at a point near k = (0.67, −0.33, 0.25) too.", "HSE06 puts the conduction bottom at L, so the electrons' masses may differ from these.", "The remaining notes are on the crystal's structure and ground state.", "The magnetic order is undecided, since the lowest states are too close to rank with confidence."], "on_the_method": {"known_error": "We have no test on magnets or on bands as narrow as its electrons' and holes', whose masses depend strongly on the functional and the U, and whose real carriers often hop as small polarons."}}, "run_times": {"this_property": ["r²SCAN+U+rVV10 single point with band energies, 6 runs (9 atoms, 180 k-points, spin-polarised): from 11 s (bands at 2 k-points) to 65 s (bands at 320 k-points) on 16 vCPUs (Intel Xeon), summing to 3.8 min.", "BoltzTraP2, band interpolation and Boltzmann transport (9 atoms, 6 bands, 220 irreducible k-points): 5 s on 4 vCPUs (AMD EPYC).", "Together these used 62 vCPU-minutes."]}}